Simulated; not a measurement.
{"formula": "SrLa2GeN", "space_group": "P4/mmm", "property": "relaxed structure and formation energy", "method": {"name": "r²SCAN+rVV10", "program": "dft"}, "notes": ["A learned potential took the relaxation's first steps, and DFT finished it. No distortion of lower symmetry was looked for, except any that an order of spins or orbitals brings, so the crystal may be unstable against one.", "The hull is built from a list of measured and predicted phases of these elements, in the same method. Most of those were relaxed by a learned potential and then loosely by DFT, which in a few left the potential's cell as it was.", "The states at the Fermi level are averaged over about 0.1 eV.", "Our list of phases has no other structure of this formula, so none was compared."], "structure": {"cell": {"a": 5, "c": 5.092}, "sites": [["Sr", "1a", 0, 0, 0], ["La", "2e", 0, 0.5, 0.5], ["Ge", "1c", 0.5, 0.5, 0], ["N", "1b", 0, 0, 0.5]], "relaxed_in": "r²SCAN+rVV10", "before_relaxation": {"source": "a calculated one from the Alexandria database", "space_group": "P4/mmm", "cell": {"a": 5.026, "c": 5.148}, "sites": [["Sr", "1a", 0, 0, 0], ["La", "2e", 0, 0.5, 0.5], ["Ge", "1c", 0.5, 0.5, 0], ["N", "1b", 0, 0, 0.5]]}}, "values": {"formation_energy_eV_per_atom": -0.996, "energy_above_hull_meV_per_atom": 83, "cohesive_energy_eV_per_atom": 4.85, "band_gap_eV": 0.0, "states_at_fermi_level_per_eV_per_atom": 0.43, "unenhanced_sommerfeld_coefficient_mJ_per_K2_per_mol_of_atoms": 1.01, "density_g_per_cm3": 5.9, "volume_Å3_per_atom": 25.46, "magnetic_order": "none", "dimensions_of_bonding": 3, "is_polar": false, "nearest_neighbours_Å": {"La–N": 2.5, "Sr–N": 2.55, "Sr–Ge": 3.54}, "neighbours": {"Sr": "2 N at 2.55 Å (180° apart), 4 Ge at 3.54 Å and 8 La at 3.57 Å", "La": "2 N at 2.50 Å (180° apart), 4 La at 3.54 Å, 4 Sr at 3.57 Å and 4 Ge at 3.57 Å", "Ge": "4 Sr at 3.54 Å and 8 La at 3.57 Å [cuboctahedron]", "N": "4 La at 2.50 Å and 2 Sr at 2.55 Å [NLa₄Sr₂ octahedron]"}, "lowest_mixture_of_other_formulas": [{"formula": "LaN", "space_group": "I4mm", "share_of_atoms": 0.4, "formation_energy_eV_per_atom": -1.593, "structure_is_from": "our own calculations"}, {"formula": "La4Ge3", "space_group": "I-43d", "share_of_atoms": 0.35, "formation_energy_eV_per_atom": -0.979, "structure_is_by_analogy": true}, {"formula": "Sr2Ge", "space_group": "Pnma", "share_of_atoms": 0.15, "formation_energy_eV_per_atom": -0.665, "structure_is_from": "the Materials Project"}, {"formula": "Sr", "share_of_atoms": 0.1}], "energy_above_that_mixture_meV_per_atom": 83}, "notes_on_the_results": {"notes": ["The formation energy is relative to fcc Sr (ferromagnetic in r²SCAN+rVV10, unlike the real metal; the moments lower that metal by about 8 meV per Sr atom), double hcp La, diamond Ge and N₂ molecules.", "The LaN in the mixture lies 10 meV per atom below a measured form, which is in space group Fm-3m (COD 1537959).", "No lower state came from starting with parallel spins."], "on_the_method": {"known_error": "On compounds with a large volume per atom in our tests, it missed measured formation enthalpies by 0.06 eV per atom and volumes by 1.7% on average. Its competing phases and elements may have used any of our builds. Put on one zero, their energies agreed within 0.13 meV per atom in nine of ten, but about one magnetic run in fifty ended in another state."}}, "run_times": {"relaxation_and_ground_state": ["The learned potential PET-MAD, first guess at the structure, which DFT may not use (5 atoms): 14 s on 4 vCPUs (Intel Xeon).", "r²SCAN+rVV10 single point, 5 runs (5 atoms): from 5 s (250 k-points, light settings) to 12 s (250 k-points, spin-polarised, light settings) on 4 vCPUs (Intel Xeon), summing to 47 s.", "r²SCAN+rVV10 relaxation (5 atoms, 288 k-points, 4 steps): 13 s on 4 vCPUs (Intel Xeon).", "r²SCAN+rVV10 single point with band energies (5 atoms, 320 k-points, bands at 174 k-points): 14 s on 4 vCPUs (Intel Xeon).", "Together these used 5.9 vCPU-minutes."]}}